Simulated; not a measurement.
{"formula": "Pd6AlBi", "space_group": "P4/mmm", "property": "band gap", "method": {"name": "HSE06, without phonons or spin–orbit coupling, but for the values that name the coupling", "program": "dft", "known_error": "In our tests HSE06 closed several narrow gaps, of up to 0.3 eV, and an optical one of 0.75 eV. A zero can also be false where the real crystal has a lower symmetry."}, "structure": {"cell": {"a": 3.996, "c": 7.933}, "sites": [["Pd", "1a", 0, 0, 0], ["Pd", "1b", 0, 0, 0.5], ["Pd", "4i", 0, 0.5, 0.2327], ["Al", "1c", 0.5, 0.5, 0], ["Bi", "1d", 0.5, 0.5, 0.5]], "relaxed_in": "r²SCAN", "starting_structure": "a calculated one from the Alexandria database"}, "values": {"band_gap_eV": 0.0, "band_gap_with_spin_orbit_eV": 0.0}, "ground_state": {"method": "r²SCAN", "program": "dft", "energy_above_hull_meV_per_atom": 4, "band_gap_eV": 0.0, "band_gap_with_spin_orbit_eV": 0.0, "magnetic_order": "none"}, "notes_on_the_results": {"notes": ["When HSE06 is made self-consistent with spin–orbit coupling, there is still no gap."]}, "run_times": {"this_property": ["HSE06 single point with band energies (8 atoms, 128 k-points, bands at 6 k-points): 26 s on 16 vCPUs (AMD EPYC).", "r²SCAN+SOC single point with band energies (8 atoms, 216 k-points, with a search for the band edges over many further k-points): 11 s on 16 vCPUs (AMD EPYC).", "HSE06+SOC single point with band energies (8 atoms, 128 k-points, bands at 3 k-points): 69 s on 32 vCPUs (AMD EPYC).", "Together these used 47 vCPU-minutes."]}}